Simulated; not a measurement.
{"formula": "Na2RaP2", "space_group": "I4/mmm", "property": "spin–orbit splittings at the band edges", "method": {"name": "r²SCAN with spin–orbit coupling", "program": "dft", "known_error": "In our tests on 11 semiconductors with no atom heavier than tellurium, r²SCAN's split-off energies were typically 5% under the measured ones (in Carrier and Wei, arXiv:cond-mat/0403409), while its gaps are usually too narrow, and its spin splittings have had only one test against measurement (Sakano et al., arXiv:1205.3005)."}, "notes": ["The bands, and so the gap, were made self-consistent with spin–orbit coupling, with no atom moved.", "The crystal has an inversion, which with time reversal keeps every level twofold, so no band's spins are split.", "Coordinates of k are in the reciprocal axes of the conventional cell.", "The remaining notes are on the crystal's structure and ground state.", "Nearly all the compounds of Ra from which the hull is built are copies of like elements' compounds, so a missing competing phase is likelier than usual."], "caution": "The crystal's structure or ground state is in some doubt; see the notes after the results.", "values": {"r²SCAN_gap_without_the_coupling_eV": 0.59, "r²SCAN_gap_with_the_coupling_eV": 0.59, "valence_top_at": "near k = (0.38, 0, 0.99)", "conduction_bottom_at": "near k = (0, 0, 0.81)", "valence_spin_splitting_meV": 0, "valence_spin_splitting_coefficient_α_eV_Å": 0, "conduction_spin_splitting_meV": 0, "conduction_spin_splitting_coefficient_α_eV_Å": 0}, "structure": {"cell": {"a": 4.678, "c": 11.582}, "sites": [["Na", "4d", 0, 0.5, 0.25], ["Ra", "2a", 0, 0, 0], ["P", "4e", 0, 0, 0.4009]], "relaxed_in": "r²SCAN+rVV10", "starting_structure": "a guess, made by putting other elements into another crystal's structure, with its cell estimated from like compounds, by learned potentials and a fit to DFT's volumes"}, "ground_state": {"method": "r²SCAN+rVV10", "program": "dft", "energy_above_hull_meV_per_atom": 18, "magnetic_order": "none"}, "notes_on_the_results": {"notes": ["Without the coupling, neither edge is a threefold level that lies clear of the other bands, so no split-off energy is given.", "The remaining notes are on the crystal's structure and ground state.", "At its size, the gap in r²SCAN+rVV10 is typically 20 to 40% too narrow, by our tests, and can be under half the real one."]}, "run_times": {"this_property": ["r²SCAN single point, 2 runs (5 atoms): 5 s (75 k-points) and 8 s (288 k-points) on 4 vCPUs (Intel Xeon).", "r²SCAN single point with band energies, 4 runs (5 atoms, 200 k-points): from 6 s (bands at 12 k-points) to 11 s (bands at 100 k-points) on 4 vCPUs (Intel Xeon), summing to 34 s.", "r²SCAN+SOC single point with band energies (5 atoms, 128 k-points, with a search for the band edges over many further k-points): 32 s on 16 vCPUs (Intel Xeon).", "Together these used 12 vCPU-minutes."]}}